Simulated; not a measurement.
{"series": "Loss of X from NbX2 as a radical, in the gas", "what_changes": "the ligand X", "about": "These values are gathered from the members' own records, and the series may have further members that aren't given here. A pair of members is compared in the methods that have both. The methods disagree on it if two put it in opposite orders, each by more than any stated margin, and it's otherwise too close to tell if one is within that margin. Signs are counted likewise. A percentage is null where the mean size is within the margin. Agreement between methods doesn't show that they're right.", "quantities": [{"quantity": "the reaction's enthalpy at 298 K, in kJ/mol", "methods_and_checks": ["Single points, in Gaussian bases, on PBE0-D3(BJ) structures, with shared vibrational and spin–orbit terms. CCSD(T) is in a triple-zeta basis, with MP2's correction to quadruple zeta. A member may never have been made. The check that follows covers only the members that are marked as within it. On 30 measured transition metals' bond enthalpies (nearly all to F, Cl or methyl, and none of them to Zr or Hf), ωB97M-V is off by a mean of 18 kJ/mol (4.8%), and passes the marks that were set beforehand."], "members": [{"member": "NbF2 (X = F)", "ωB97M-V": 641.3, "PBE0-D3(BJ)": 628.5, "r²SCAN-D4": 639.7, "ωB97M(2)": 652.5, "CCSD(T)": 652.1}, {"member": "NbCl2 (X = Cl)", "ωB97M-V": 489.4, "PBE0-D3(BJ)": 484.0, "r²SCAN-D4": 487.6, "ωB97M(2)": 501.7, "CCSD(T)": 498.1}, {"member": "NbBr2 (X = Br)", "ωB97M-V": 412.2, "PBE0-D3(BJ)": 417.6, "r²SCAN-D4": 421.8, "ωB97M(2)": 437.2, "CCSD(T)": 436.6}, {"member": "NbI2 (X = I)", "note": "ωB97M-V's reaction energy is 30 kJ/mol below CCSD(T)'s 388 (both electronic), so the main value is unsure.", "ωB97M-V": 326.7, "PBE0-D3(BJ)": 337.0, "r²SCAN-D4": 336.8, "ωB97M(2)": 356.6, "CCSD(T)": 356.8}], "agreement": {"margin": 4.0, "all methods": {"on_each_member's_sign": {"agree": 4, "disagree": 0}, "on_each_pair's_order": {"agree": 6, "disagree": 0}}, "PBE0-D3(BJ) against ωB97M-V": {"on_each_member's_sign": {"agree": 4, "disagree": 0}, "on_each_pair's_order": {"agree": 6, "disagree": 0}, "mean_difference": -0.625, "mean_absolute_difference_as_percent_of_the_mean_size": 1.8, "mean_absolute_difference_in_changes_between_members_as_percent_of_their_mean_size": 7.8}, "r²SCAN-D4 against ωB97M-V": {"on_each_member's_sign": {"agree": 4, "disagree": 0}, "on_each_pair's_order": {"agree": 6, "disagree": 0}, "mean_difference": 4.08, "mean_absolute_difference_as_percent_of_the_mean_size": 1.2, "mean_absolute_difference_in_changes_between_members_as_percent_of_their_mean_size": 4.6}, "ωB97M(2) against ωB97M-V": {"on_each_member's_sign": {"agree": 4, "disagree": 0}, "on_each_pair's_order": {"agree": 6, "disagree": 0}, "mean_difference": 19.6, "mean_absolute_difference_as_percent_of_the_mean_size": 4.2, "mean_absolute_difference_in_changes_between_members_as_percent_of_their_mean_size": 6.7}, "CCSD(T) against ωB97M-V": {"on_each_member's_sign": {"agree": 4, "disagree": 0}, "on_each_pair's_order": {"agree": 6, "disagree": 0}, "mean_difference": 18.5, "mean_absolute_difference_as_percent_of_the_mean_size": 4.0, "mean_absolute_difference_in_changes_between_members_as_percent_of_their_mean_size": 7.6}}}, {"quantity": "the length of the bond that breaks, in Å", "methods_and_checks": ["Relaxed in PBE0-D3(BJ), in the DFT code. On 33 measured gas-phase bond lengths, PBE0-D3(BJ) is off by a mean of 0.009 Å (0.5%), and passes the marks that were set beforehand."], "members": [{"member": "NbF2 (X = F)", "PBE0-D3(BJ)": 1.872}, {"member": "NbCl2 (X = Cl)", "PBE0-D3(BJ)": 2.291}, {"member": "NbBr2 (X = Br)", "PBE0-D3(BJ)": 2.436}, {"member": "NbI2 (X = I)", "PBE0-D3(BJ)": 2.644}]}]}